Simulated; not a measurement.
{"material": "In₂Se₃-tet on SnSe", "family": "stacked monolayers of unlike semiconductors", "design": {"first": "SnSe", "second": "In2Se3-tet"}, "what": "The band offsets of one monolayer on another. The barrier for an electron is the second sheet's conduction edge less the first's, and for a hole the first's valence edge less the second's. Where a sheet's two faces are of different elements, the one named last faces the other sheet. A polar sheet's free structure may be given either way up. No sheet's stability was tested. Structures are Cartesian, in Å.", "method": "Each free sheet is relaxed in r²SCAN+rVV10 within its structure type, after a rough relaxation in PBEsol. Its band edges against the vacuum are HSE06's, with r²SCAN's shift by spin–orbit coupling. A slightly strained common cell, relaxed in r²SCAN+rVV10, adds the dipole that joining makes. It stands for a twisted or incommensurate stack, on which the spacing and binding depend. The sheets' mixing of states and screening of each other are left out, as are excitons, and an alloy is one ordered cell. All is in VASP, without spin polarisation.", "check_against_measurements": {"summary": "No barrier for electrons was scored against a measurement in this family. Five between dichalcogenides of Mo, W or Pt were missed by 0.07 eV on average (Baranowski 2017, Li 2021, Catanzaro 2023, Zhao 2024, Zhang 2025). The one that was found for another sheet, from MoS₂ into BN, is converted from two measurements for holes that disagree (Xing 2020, Huberich 2026), and the calculation is 1.3 eV under their mean. The barrier for holes failed its check, mostly through doubtful measurements that it missed by up to 2.8 eV, as from WSe₂ into SnS₂ (Zribi 2019). It was 0.4 to 0.5 eV too small into BN from three dichalcogenides (Ulstrup 2019, Sushko 2020, Magorrian 2022), and 0.4 too large from MoSe₂ into PbI₂ (Xiao 2020). From WS₂ into GaS it is 0.97 eV, against 0.58 for stoichiometric GaS and 0.92 for a sulphur-poor film (Lu 2021). The least change below is a guess from those misses. No binding energy was checked.", "properties": {"barrier for electrons": {"bar": "unchecked", "least_change_taken_as_resolved": "0.6 eV"}}, "failed": {"barrier for holes": "an error in a change of 1.12 eV, against a bar of 0.35 and 1.07 for predicting no change, mostly through three doubtful measurements among nine"}}, "first": {"name": "SnSe", "formula": "SnSe", "structure_type": "puckered, like black phosphorus", "edges_against_the_facing_vacuum_eV": {"r2SCAN": {"valence": -4.606, "conduction": -3.235}, "HSE06": {"valence": -4.74, "conduction": -3.15}, "HSE06_with_spin_orbit_shift": {"valence": -4.735, "conduction": -3.224}}, "edges_in_this_cell's_zone": ["0.56 Å⁻¹ from Γ", "0.63 Å⁻¹ from Γ"], "gap_eV": 1.51, "least_direct_gap_eV": 1.711, "vacuum_rise_from_far_to_facing_side_eV": -0.0, "before_relaxing": {"symbols": ["Sn", "Se", "Sn", "Se"], "cell": [[4.2735, 0.0, 0.0], [0.0, 4.7138, 0.0], [0.0, 0.0, 16.7454]], "positions": [[0.0, 0.188552, 9.7454], [2.13675, 2.168348, 9.7454], [2.13675, 2.545452, 7.0], [0.0, -0.188552, 7.0]]}, "relaxed": {"symbols": ["Sn", "Se", "Sn", "Se"], "cell": [[4.174051, 0.0, 0.0], [0.0, 4.486078, 0.0], [0.0, 0.0, 16.911539]], "positions": [[0.0, 0.180593, 9.911539], [2.087026, 2.062446, 9.670984], [2.087026, 2.423632, 7.0], [0.0, 4.305485, 7.240555]]}}, "second": {"name": "In2Se3-tet", "formula": "In2Se3", "structure_type": "the polar α form, whose octahedral In is nearer the other sheet for oct, and whose tetrahedral In for tet", "edges_against_the_facing_vacuum_eV": {"r2SCAN": {"valence": -5.31, "conduction": -4.104}, "HSE06": {"valence": -5.556, "conduction": -3.999}, "HSE06_with_spin_orbit_shift": {"valence": -5.501, "conduction": -3.997}}, "edges_in_this_cell's_zone": ["Γ", "Γ"], "gap_eV": 1.504, "least_direct_gap_eV": 1.504, "vacuum_rise_from_far_to_facing_side_eV": -1.433, "before_relaxing": {"symbols": ["Se", "In", "Se", "In", "Se"], "cell": [[4.0348, 0.0, 0.0], [-2.0174, 3.494239, 0.0], [0.0, 0.0, 20.217328]], "positions": [[0.0, 0.0, 7.0], [0.0, 2.329493, 8.199109], [0.0, 2.329493, 10.819109], [2.0174, 1.164746, 12.018218], [0.0, 0.0, 13.217328]]}, "relaxed": {"symbols": ["Se", "In", "Se", "In", "Se"], "cell": [[4.032916, 0.0, 0.0], [-2.016458, 3.492607, 0.0], [0.0, 0.0, 20.744168]], "positions": [[0.0, 0.0, 7.0], [-0.0, 2.328405, 8.237844], [-0.0, 2.328405, 10.748834], [2.016458, 1.164202, 12.42927], [0.0, 0.0, 13.744168]]}}, "alignment": "type II, with electrons in In₂Se₃-tet and holes in SnSe, 0.70 eV apart", "barriers_from_first_into_second_eV": {"electron": -0.808, "hole": 0.802}, "stack": {"principal_strains": [[-0.004, -0.0124], [0.0129, 0.0041]], "spacing_A": 3.382, "rigid_binding_meV_per_A2": 16.32, "rise_of_second_sheet_by_the_dipole_eV": -0.035, "before_relaxing": {"symbols": ["Sn", "Se", "Sn", "Se", "Sn", "Se", "Sn", "Se", "Sn", "Se", "Sn", "Se", "Sn", "Se", "Sn", "Se", "Sn", "Se", "Sn", "Se", "Sn", "Se", "Sn", "Se", "Sn", "Se", "Sn", "Se", "Sn", "Se", "Sn", "Se", "Sn", "Se", "Sn", "Se", "Sn", "Se", "Sn", "Se", "Sn", "Se", "Sn", "Se", "Sn", "Se", "Sn", "Se", "Sn", "Se", "Sn", "Se", "Sn", "Se", "Sn", "Se", "Se", "In", "Se", "In", "Se", "Se", "In", "Se", "In", "Se", "Se", "In", "Se", "In", "Se", "Se", "In", "Se", "In", "Se", "Se", "In", "Se", "In", "Se", "Se", "In", "Se", "In", "Se", "Se", "In", "Se", "In", "Se", "Se", "In", "Se", "In", "Se", "Se", "In", "Se", "In", "Se", "Se", "In", "Se", "In", "Se", "Se", "In", "Se", "In", "Se", "Se", "In", "Se", "In", "Se", "Se", "In", "Se", "In", "Se", "Se", "In", "Se", "In", "Se", "Se", "In", "Se", "In", "Se", "Se", "In", "Se", "In", "Se", "Se", "In", "Se", "In", "Se", "Se", "In", "Se", "In", "Se"], "cell": [[14.030674, 0.0, 0.0], [-3.558339, 18.377866, 0.0], [0.0, 0.0, 27.471707]], "positions": [[0.876202, 17.012316, 9.911539], [2.043507, 14.492596, 9.670984], [2.386727, 14.386907, 7.0], [4.795913, 15.805301, 7.240555], [5.139133, 15.699612, 9.911539], [6.306438, 13.179891, 9.670984], [6.649658, 13.074202, 7.0], [9.058844, 14.492596, 7.240555], [9.402064, 14.386907, 9.911539], [10.569369, 11.867186, 9.670984], [10.912589, 11.761497, 7.0], [-0.708898, 13.179892, 7.240555], [-0.365679, 13.074202, 9.911539], [0.801626, 10.554482, 9.670984], [1.144846, 10.448792, 7.0], [3.554033, 11.867187, 7.240555], [3.897252, 11.761498, 9.911539], [5.064558, 9.241777, 9.670984], [5.407777, 9.136088, 7.0], [7.816964, 10.554482, 7.240555], [8.160183, 10.448793, 9.911539], [9.327489, 7.929072, 9.670984], [9.670708, 7.823383, 7.0], [12.079895, 9.241778, 7.240555], [-1.607559, 9.136088, 9.911539], [-0.440254, 6.616368, 9.670984], [-0.097035, 6.510678, 7.0], [2.312152, 7.929073, 7.240555], [2.655372, 7.823384, 9.911539], [3.822677, 5.303663, 9.670984], [4.165897, 5.197974, 7.0], [6.575083, 6.616368, 7.240555], [6.918303, 6.510679, 9.911539], [8.085608, 3.990958, 9.670984], [8.428828, 3.885269, 7.0], [10.838014, 5.303663, 7.240555], [11.181234, 5.197974, 9.911539], [12.348539, 2.678254, 9.670984], [12.691759, 2.572564, 7.0], [1.070271, 3.990959, 7.240555], [1.413491, 3.885269, 9.911539], [2.580796, 1.365549, 9.670984], [2.924016, 1.25986, 7.0], [5.333202, 2.678254, 7.240555], [5.676422, 2.572565, 9.911539], [6.843727, 0.052844, 9.670984], [3.628608, 18.325021, 7.0], [9.596133, 1.365549, 7.240555], [9.939353, 1.25986, 9.911539], [7.548319, 17.118005, 9.670984], [7.891539, 17.012316, 7.0], [13.859064, 0.052845, 7.240555], [-3.386729, 18.325021, 9.911539], [-2.219424, 15.805301, 9.670984], [-1.876204, 15.699611, 7.0], [0.532982, 17.118006, 7.240555], [10.827375, 2.211985, 13.727539], [8.488929, 2.211985, 14.965383], [8.488929, 2.211985, 17.476373], [9.652523, 4.25397, 19.156809], [10.827375, 2.211985, 20.471707], [7.325337, 0.17, 13.727539], [4.986891, 0.17, 14.965383], [4.986891, 0.17, 17.476373], [6.150484, 2.211985, 19.156809], [7.325337, 0.17, 20.471707], [10.816115, 6.295955, 13.727539], [8.477669, 6.295955, 14.965383], [8.477669, 6.295955, 17.476373], [9.641263, 8.33794, 19.156809], [10.816115, 6.295955, 20.471707], [7.314077, 4.25397, 13.727539], [4.975631, 4.25397, 14.965383], [4.975631, 4.25397, 17.476373], [6.139224, 6.295955, 19.156809], [7.314077, 4.25397, 20.471707], [3.812038, 2.211985, 13.727539], [1.473592, 2.211985, 14.965383], [1.473592, 2.211985, 17.476373], [2.637186, 4.25397, 19.156809], [3.812038, 2.211985, 20.471707], [0.31, 0.17, 13.727539], [12.002228, 0.17, 14.965383], [12.002228, 0.17, 17.476373], [13.165821, 2.211985, 19.156809], [0.31, 0.17, 20.471707], [10.804855, 10.379925, 13.727539], [8.466409, 10.379925, 14.965383], [8.466409, 10.379925, 17.476373], [9.630003, 12.42191, 19.156809], [10.804855, 10.379925, 20.471707], [7.302817, 8.33794, 13.727539], [4.964371, 8.33794, 14.965383], [4.964371, 8.33794, 17.476373], [6.127964, 10.379925, 19.156809], [7.302817, 8.33794, 20.471707], [3.800778, 6.295955, 13.727539], [1.462332, 6.295955, 14.965383], [1.462332, 6.295955, 17.476373], [2.625926, 8.33794, 19.156809], [3.800778, 6.295955, 20.471707], [0.29874, 4.25397, 13.727539], [11.990968, 4.25397, 14.965383], [11.990968, 4.25397, 17.476373], [-0.876113, 6.295955, 19.156809], [0.29874, 4.25397, 20.471707], [10.793595, 14.463896, 13.727539], [8.455149, 14.463896, 14.965383], [8.455149, 14.463896, 17.476373], [9.618743, 16.505881, 19.156809], [10.793595, 14.463896, 20.471707], [7.291557, 12.42191, 13.727539], [4.953111, 12.42191, 14.965383], [4.953111, 12.42191, 17.476373], [6.116704, 14.463896, 19.156809], [7.291557, 12.42191, 20.471707], [3.789518, 10.379925, 13.727539], [1.451072, 10.379925, 14.965383], [1.451072, 10.379925, 17.476373], [2.614666, 12.42191, 19.156809], [3.789518, 10.379925, 20.471707], [0.28748, 8.33794, 13.727539], [11.979708, 8.33794, 14.965383], [11.979708, 8.33794, 17.476373], [-0.887373, 10.379925, 19.156809], [0.28748, 8.33794, 20.471707], [7.280297, 16.505881, 13.727539], [4.941851, 16.505881, 14.965383], [4.941851, 16.505881, 17.476373], [9.663783, 0.17, 19.156809], [7.280297, 16.505881, 20.471707], [3.778258, 14.463896, 13.727539], [1.439812, 14.463896, 14.965383], [1.439812, 14.463896, 17.476373], [2.603406, 16.505881, 19.156809], [3.778258, 14.463896, 20.471707], [0.27622, 12.42191, 13.727539], [-2.062226, 12.42191, 14.965383], [-2.062226, 12.42191, 17.476373], [-0.898633, 14.463896, 19.156809], [0.27622, 12.42191, 20.471707], [0.26496, 16.505881, 13.727539], [-2.073486, 16.505881, 14.965383], [-2.073486, 16.505881, 17.476373], [2.648446, 0.17, 19.156809], [0.26496, 16.505881, 20.471707]]}, "relaxed": {"symbols": ["Sn", "Se", "Sn", "Se", "Sn", "Se", "Sn", "Se", "Sn", "Se", "Sn", "Se", "Sn", "Se", "Sn", "Se", "Sn", "Se", "Sn", "Se", "Sn", "Se", "Sn", "Se", "Sn", "Se", "Sn", "Se", "Sn", "Se", "Sn", "Se", "Sn", "Se", "Sn", "Se", "Sn", "Se", "Sn", "Se", "Sn", "Se", "Sn", "Se", "Sn", "Se", "Sn", "Se", "Sn", "Se", "Sn", "Se", "Sn", "Se", "Sn", "Se", "Se", "In", "Se", "In", "Se", "Se", "In", "Se", "In", "Se", "Se", "In", "Se", "In", "Se", "Se", "In", "Se", "In", "Se", "Se", "In", "Se", "In", "Se", "Se", "In", "Se", "In", "Se", "Se", "In", "Se", "In", "Se", "Se", "In", "Se", "In", "Se", "Se", "In", "Se", "In", "Se", "Se", "In", "Se", "In", "Se", "Se", "In", "Se", "In", "Se", "Se", "In", "Se", "In", "Se", "Se", "In", "Se", "In", "Se", "Se", "In", "Se", "In", "Se", "Se", "In", "Se", "In", "Se", "Se", "In", "Se", "In", "Se", "Se", "In", "Se", "In", "Se", "Se", "In", "Se", "In", "Se"], "cell": [[14.030674, 0.0, 0.0], [-3.558339, 18.377866, 0.0], [0.0, 0.0, 27.047759]], "positions": [[0.85925, 17.046937, 9.893741], [2.047565, 14.488931, 9.741624], [2.373819, 14.398956, 7.047495], [4.800953, 15.793988, 7.290725], [5.135903, 15.725328, 9.96859], [6.312763, 13.179776, 9.715063], [6.639106, 13.087668, 7.027344], [9.068505, 14.482431, 7.279244], [9.385699, 14.40293, 9.966114], [10.583256, 11.863822, 9.728602], [10.898726, 11.776321, 7.033864], [-0.69668, 13.165008, 7.242746], [-0.402002, 13.105115, 9.93504], [0.814723, 10.552294, 9.744935], [1.12995, 10.464004, 7.048565], [3.563289, 11.854183, 7.27136], [3.874996, 11.791496, 9.955855], [5.074864, 9.236647, 9.741905], [5.397134, 9.146963, 7.049225], [7.823899, 10.547961, 7.300514], [8.154152, 10.458369, 9.980473], [9.337763, 7.91019, 9.747409], [9.656815, 7.829944, 7.050313], [12.085986, 9.233787, 7.294248], [-1.609085, 9.142643, 9.974616], [-0.426291, 6.590426, 9.743387], [-0.107981, 6.521485, 7.047697], [2.32214, 7.917936, 7.305224], [2.643502, 7.83937, 9.983861], [3.844779, 5.291538, 9.699942], [4.159552, 5.208021, 7.018246], [6.589337, 6.606986, 7.297103], [6.901776, 6.512164, 9.978239], [8.115587, 3.977179, 9.694273], [8.417268, 3.892451, 7.008053], [10.851662, 5.294419, 7.242159], [11.166916, 5.187675, 9.925807], [12.373607, 2.646739, 9.734167], [12.673281, 2.579963, 7.033012], [1.077318, 3.979586, 7.239666], [1.413965, 3.89274, 9.917526], [2.591136, 1.338609, 9.728624], [2.909443, 1.270223, 7.034671], [5.341911, 2.666409, 7.291826], [5.68141, 2.592069, 9.967375], [6.863034, 0.048752, 9.675715], [3.623472, 18.339052, 7.000691], [9.613425, 1.357137, 7.263289], [9.916692, 1.262868, 9.94855], [7.57134, 17.114791, 9.684347], [7.879752, 17.022928, 7.0], [13.875109, 0.040078, 7.18662], [-3.429389, 18.338442, 9.879482], [-2.200186, 15.795885, 9.739818], [-1.893073, 15.710243, 7.038604], [0.541138, 17.102449, 7.210334], [10.83394, 2.224039, 13.336265], [8.479778, 2.212775, 14.550451], [8.493214, 2.210362, 17.066434], [9.654841, 4.254241, 18.747084], [10.824361, 2.209708, 20.043432], [7.329252, 0.166041, 13.323522], [4.98321, 0.177661, 14.551935], [4.98591, 0.169767, 17.066232], [6.155391, 2.211931, 18.737917], [7.321941, 0.170675, 20.042218], [10.82085, 6.311953, 13.33868], [8.467115, 6.308301, 14.551037], [8.478516, 6.295982, 17.066728], [9.645802, 8.338542, 18.7446], [10.812549, 6.298886, 20.046223], [7.312831, 4.257516, 13.326822], [4.96977, 4.258972, 14.552385], [4.974884, 4.25302, 17.068573], [6.141921, 6.295803, 18.740578], [7.310952, 4.254414, 20.04276], [3.808639, 2.216206, 13.32147], [1.477814, 2.229685, 14.568528], [1.477312, 2.213695, 17.08197], [2.63899, 4.253956, 18.746176], [3.81298, 2.211769, 20.044083], [0.322613, 0.169273, 13.36737], [11.986806, 0.170406, 14.557605], [12.002559, 0.170523, 17.070623], [13.17042, 2.213315, 18.744309], [0.305484, 0.170033, 20.045388], [10.799731, 10.378122, 13.317365], [8.459692, 10.387421, 14.555349], [8.470019, 10.378704, 17.071359], [9.636289, 12.418081, 18.745381], [10.804263, 10.380888, 20.046289], [7.306862, 8.345037, 13.317747], [4.964237, 8.337435, 14.555317], [4.970244, 8.334607, 17.071215], [6.132221, 10.3758, 18.739083], [7.302079, 8.337808, 20.04351], [3.806342, 6.299368, 13.321464], [1.458477, 6.309195, 14.547078], [1.463472, 6.297189, 17.064214], [2.629766, 8.338104, 18.742755], [3.79828, 6.297403, 20.042841], [0.288231, 4.258347, 13.341833], [11.981299, 4.271311, 14.57021], [11.988354, 4.257038, 17.082954], [-0.873512, 6.296241, 18.744938], [0.296289, 4.256782, 20.047759], [10.798747, 14.459203, 13.331751], [8.44333, 14.458723, 14.553121], [8.459288, 14.459499, 17.067936], [9.62134, 16.502609, 18.74251], [10.791043, 14.461628, 20.044761], [7.295051, 12.41957, 13.318767], [4.948279, 12.422177, 14.549743], [4.955784, 12.415953, 17.064743], [6.120147, 14.4609, 18.738863], [7.288774, 12.421372, 20.039332], [3.795686, 10.367755, 13.325379], [1.452809, 10.364007, 14.554194], [1.457392, 10.37373, 17.070479], [2.622216, 12.420158, 18.746244], [3.790683, 10.380707, 20.043557], [0.284374, 8.340165, 13.311903], [11.976139, 8.354802, 14.56025], [11.984262, 8.341174, 17.075619], [-0.884671, 10.374066, 18.740973], [0.287471, 8.337314, 20.045655], [7.278614, 16.501031, 13.327696], [4.932051, 16.501212, 14.554496], [4.941504, 16.500906, 17.069787], [9.664979, 0.16527, 18.743963], [7.277776, 16.503904, 20.041871], [3.779081, 14.455783, 13.321052], [1.442334, 14.451815, 14.563558], [1.444952, 14.4568, 17.076912], [2.606773, 16.503873, 18.74074], [3.778808, 14.464571, 20.043741], [0.288476, 12.407835, 13.341675], [-2.072654, 12.414452, 14.550389], [-2.058067, 12.416923, 17.065562], [-0.896437, 14.461209, 18.74265], [0.273586, 12.419588, 20.039555], [0.26436, 16.490771, 13.352267], [-2.07717, 16.492347, 14.573966], [-2.07412, 16.50072, 17.084878], [2.651324, 0.166817, 18.749806], [0.26488, 16.504874, 20.044447]]}}, "run_times": ["r²SCAN+rVV10 relaxation of a free sheet in VASP, on 8×8 k-points, 2 runs (4 to 5 atoms): 721 to 1,652 s each on 16 vCPUs (AMD EPYC).", "r²SCAN and HSE06 bands of a free sheet in VASP, on 12×10 k-points (4 atoms): 305 s on 16 vCPUs (AMD EPYC).", "r²SCAN bands of a free sheet with spin–orbit coupling in VASP, on 36×30 k-points (4 atoms): 1,364 s on 16 vCPUs (AMD EPYC).", "r²SCAN and HSE06 bands of a free sheet in VASP, on 12×12 k-points (5 atoms): 525 s on 16 vCPUs (Intel Xeon).", "r²SCAN bands of a free sheet with spin–orbit coupling in VASP, on 24×24 k-points (5 atoms): 746 s on 16 vCPUs (AMD EPYC).", "r²SCAN+rVV10 search for the stack's spacing in VASP, on 2×2 k-points (146 atoms): 21,143 s on 60 vCPUs (AMD EPYC).", "r²SCAN+rVV10 relaxation of the stack in VASP, on 2×2 k-points, 3 runs (146 atoms): 6,429 to 12,658 s each on 60 vCPUs (AMD EPYC).", "r²SCAN+rVV10 energy and dipole of the stack in VASP, on 2×2 k-points (146 atoms): 3,491 s on 60 vCPUs (AMD EPYC).", "r²SCAN+rVV10 energy and dipole of the stack's lower sheet in VASP, on 2×2 k-points (56 atoms): 1,626 s on 60 vCPUs (AMD EPYC).", "r²SCAN+rVV10 energy and dipole of the stack's upper sheet in VASP, on 2×2 k-points (90 atoms): 2,093 s on 60 vCPUs (AMD EPYC)."]}